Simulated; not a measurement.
{"molecule": "VO(OMe)", "what": "The cross section and rate for the ionisation of methoxooxovanadium by electrons, with its polarisability, in the gas", "formula": "CH3O2V", "ligands": {"OMe": "methoxo"}, "about": "Each species is calculated as one molecule in vacuum, in its lowest form found. Molecules are chosen to fill series, and some have never been made.", "series": ["The ions of MO(OMe), in the gas", "The ions of V(O)X, in the gas", "The ions of VO(OMe)ₙ, in the gas"], "method": {"structure": "The lowest form found of the neutral, a triplet, from starts that the learned potential OrbMol-v2 proposed. It was relaxed in ωB97X-D3(BJ), in PySCF.", "cross_section": "The binary-encounter-Bethe (BEB) model of Kim and Rudd (Phys. Rev. A 50, 3954), a formula with no fitted constant, on the binding and kinetic energies of Hartree–Fock orbitals from PySCF 2.15.1. Those are in def2-TZVP. The level with the largest share (84%) of the orbital that ωB97X-D3(BJ)'s ion lacks is moved to ωB97M-V's vertical ionisation energy, as is any that lies above that, and the others keep Hartree–Fock's energies, which are often too deep. The rates depend strongly on those levels, so they're rougher than the peak. It's the total over all the ions that a collision gives, but leaves out excitation followed by autoionisation. Orbitals of like energies are listed together. Atoms beyond Ne have that basis uncontracted, and SBKJC core potentials, after Huo and Kim (Chem. Phys. Lett. 319, 576). Ionisation from those cores is left out.", "on_G₀W₀'s_levels": "The same sum, on ωB97X-D3(BJ)'s orbitals in that basis, with their binding energies from PySCF's G₀W₀ (density-fitted, by analytic continuation), and with no level moved. Each estimates a band of the photoelectron spectrum, without spin–orbit coupling, though beyond about 20 eV a real band often breaks up into satellites. Levels that DFT puts deeper than 40 eV only keep DFT's energies, and are marked so. A level's make-up is Löwdin's, in the free atoms' orbitals. Each spin has levels of its own, which only roughly stand for the ion's multiplets.", "dipole_and_polarisability": "ωB97M-V without its VV10 term, in PySCF, with all electrons in x2c-TZVPPall and diffuse functions. The polarisability is the electronic part alone, from the dipole in small static fields."}, "checks_against_measurements": ["On 1 measured peak cross section of a transition metal's compound, BEB on Hartree–Fock's levels is off by 0.30 Å² (2.0%), but that is too few to judge. BEB on G₀W₀'s levels is off by 9.7%.", "The rates, and the cross sections away from the peak, aren't checked.", "On 23 measured first photoelectron bands of transition metals' compounds (mostly closed shells), G₀W₀ is off by a mean of 0.25 eV (2.6%) and at most 0.7 eV, which passes the limit of 5% that was set beforehand. Their deeper levels aren't checked.", "On 16 measured polarisabilities (of hydrides, halides, three metallocenes and OsO4), ωB97M-V is off by a mean of 0.31 Å³ (3.6%), which passes the limit of 6% that was set beforehand, as do its trends. It had no case like this one, so this counts as unchecked."], "doubts": ["Some of these results are doubtful; see the notes after them."], "vertical_ionisation_energy_eV": {"ωB97M-V": 8.57, "PBE0-D3(BJ)": 8.46, "r²SCAN-D4": 8.02, "B2GP-PLYP-D3(BJ)": 8.29, "CCSD(T)": 8.21}, "Hartree–Fock_orbitals_[binding_eV,kinetic_eV,electrons]": [[11.0, 57.8, 2], [11.9, 52.3, 2], [11.9, 71.2, 1], [12.2, 54.3, 1], [12.4, 59.8, 1], [12.9, 58.6, 2], [13.2, 71.6, 1], [13.2, 122.6, 2, "moved to the ionisation energy"], [16.7, 34.8, 4], [17.0, 52.7, 2], [24.6, 44.0, 2], [30.8, 82.0, 1], [32.4, 85.2, 1], [35.6, 71.1, 2], [51.9, 74.1, 2], [55.8, 72.2, 1], [57.5, 72.2, 1], [59.6, 75.0, 2], [86.2, 40.8, 1], [90.8, 40.8, 1], [306.6, 436.0, 2], [558.1, 794.5, 4]], "BEB_cross_section_Å²": {"10 eV": 0.0992, "12 eV": 0.321, "15 eV": 1.31, "20 eV": 3.18, "30 eV": 6.03, "50 eV": 8.62, "70 eV": 9.45, "100 eV": 9.57, "200 eV": 8.14, "500 eV": 5.08, "1000 eV": 3.16}, "its_peak": {"eV": 88, "Å²": 9.61}, "BEB_rate_coefficient_for_Maxwellian_electrons_m³_per_s": {"kT = 2 eV": {"value": 2.3e-16, "with_the_methods'_highest_and_lowest_ionisation_energies": [2.3e-16, 2.8e-16]}, "kT = 3 eV": {"value": 1.8e-15, "with_the_methods'_highest_and_lowest_ionisation_energies": [1.8e-15, 2e-15]}, "kT = 5 eV": {"value": 1.2e-14, "with_the_methods'_highest_and_lowest_ionisation_energies": [1.2e-14, 1.2e-14]}, "kT = 10 eV": {"value": 6.1e-14, "with_the_methods'_highest_and_lowest_ionisation_energies": [6.1e-14, 6.3e-14]}}, "on_G₀W₀'s_levels": {"G₀W₀_levels_[binding_eV,kinetic_eV,electrons,make-up]": [[8.5, 117.7, 2, "90% V 3d"], [10.5, 57.7, 4, "76% O 2p"], [11.3, 76.2, 2, "79% O 2p"], [11.7, 63.4, 4, "68% O 2p, 24% V 3d"], [15.4, 33.5, 4, "48% C 2p, 24% H 1s"], [15.5, 55.7, 2, "55% O 2p, 22% C 2p"], [21.9, 46.2, 2, "35% C 2s, 31% H 1s"], [26.8, 85.5, 2, "84% O 2s"], [30.1, 71.2, 2, "65% O 2s"], [46.0, 73.4, 2, "100% V 3p", "DFT's"], [49.2, 72.9, 4, "97% V 3p", "DFT's"], [74.4, 40.3, 1, "98% V 3s", "DFT's"], [76.7, 40.5, 1, "98% V 3s", "DFT's"], [280.5, 435.6, 2, "99% C 1s", "DFT's"], [522.0, 793.8, 4, "100% O 1s", "DFT's"]], "BEB_cross_section_Å²": {"10 eV": 0.113, "12 eV": 0.588, "15 eV": 1.81, "20 eV": 4.04, "30 eV": 7.14, "50 eV": 9.89, "70 eV": 10.8, "100 eV": 10.8, "200 eV": 9.11, "500 eV": 5.65, "1000 eV": 3.5}, "its_peak": {"eV": 86, "Å²": 10.9}, "BEB_rate_coefficient_for_Maxwellian_electrons_m³_per_s": {"kT = 2 eV": 3.3e-16, "kT = 3 eV": 2.5e-15, "kT = 5 eV": 1.5e-14, "kT = 10 eV": 7.4e-14}, "agreement": "Its first level, at 8.47 eV, is 1% below ωB97M-V's vertical ionisation energy. Its peak is 13% above that on Hartree–Fock's levels, and its rate at kT = 3 eV is 37% above theirs."}, "in_ωB97M-V": {"dipole_moment_D": 3.06, "mean_polarisability_Å³": 7.77}, "atoms_in_ωB97X-D3(BJ)_Å": "V 0.000 0.000 0.000; O -0.531 -1.500 0.104; C 0.442 2.794 -1.512; O 0.342 1.659 -0.708; H -0.389 3.483 -1.317; H 1.380 3.326 -1.312; H 0.421 2.528 -2.577", "notes_on_the_results": {"doubts": ["ωB97M-V is 0.36 eV from CCSD(T) for the vertical ionisation energy, so the main value is unsure.", "In the reference determinant of B2GP-PLYP-D3(BJ), VO(OMe)⁺ at the neutral's structure is a mixture of spins (⟨S²⟩ is 1.01, against 0.75 for a pure doublet), which makes B2GP-PLYP-D3(BJ) less sure."]}, "run_times": ["ωB97X-D3(BJ) relaxations of a neutral species, with its vibrations, and its single points in four functionals and with spin–orbit coupling, and its ions at that structure, its Hartree–Fock orbitals and its dipole in small fields, in PySCF (7 atoms): 1,622 s on 4 vCPUs (AMD EPYC).", "ωB97X-D3(BJ) single points of a neutral and its cation, with the neutral's Hartree–Fock orbitals and G0W0 levels, in PySCF (7 atoms): 72 s on 4 vCPUs (AMD EPYC)."]}